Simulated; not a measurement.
{"stack_from_the_bottom_up": "Mo-terminated Mo3Si(001) | 7 atomic planes of N-terminated TiN(111) | Mo-terminated Mo3Si(001)", "subject": "The electrical resistance and the adhesion of a thin crystalline layer between two conductors, as at the floor of a via in a chip's wiring.", "series": ["Conductors on both sides of 7 atomic planes of N-terminated TiN(111) (what changes is the conductor, and with it the match of the lattices)", "Liners between two crystals of Mo-terminated Mo3Si(001) (what changes is the liner, which is one sheet, a film of about 1 nm, or a few such films)"], "method": {"structure": "Plane-wave PAW r²SCAN in our DFT code, at 0 K, with a smooth cutoff centred on 510 eV and no spin–orbit coupling. The slab has 188 atoms and 74 Å², with vacuum beyond it and a dipole correction. Its crystals share one plane lattice, at which each bulk was relaxed along the normal. Each lead's outer planes keep that bulk's spacing, and the upper ones move as one block. The rest was relaxed with 10 k-points in the plane and 0.2 eV of Gaussian smearing, without spin.", "search": "The learned potentials PET-MAD-XS and PET-MAD proposed forms, in 1,305 relaxations and short anneals. Those varied each crystal's translation and twin, and the number of each lead's atoms at its face (by whole formula units), which come from or go to its bulk. The first, independent searches ended 0.00 and 0.07 J/m² over PET-MAD's lowest, and others went on from their forms, so a lower one may well exist. r²SCAN relaxed 7 forms, and a further search followed. It held a compound lead's face at a fixed, higher count of atoms, in 1 separate run on the same potentials, with 75 relaxations and anneals in all. Added atoms could reach further out by their own volume, but forms whose first layers mixed were set aside. One more start came from our earlier trials on this stack, with other seeds or settings. Searches like the first, with that room, went on from its lowest forms for 360 more. r²SCAN relaxed 12 new forms, and the lowest of all that kept both leads' crystals whole is given. The faces, their terminations and orientation, and the repeat were chosen, and not searched. The interfaces were kept sharp, so mixing and reaction weren't tried.", "resistance": "Landauer transmission at zero bias between two semi-infinite perfect crystals, from plane-wave PAW DFT in our DFT code, in r²SCAN, PBEsol and LAK (the meta-GGA of Lebeda, Aschebrock and Kümmel), all on one structure. The junction's potential comes from a slab of 326 atoms, with about 15 Å or more of each crystal, k-points that span 38 Å or more, a Gaussian smearing of 0.1 eV and no search for lower electronic states. Each crystal's potential comes from a bulk run of its own. The plane waves fade out smoothly around 510 eV in r²SCAN, 480 eV in PBEsol and 570 eV in LAK. The conductance per area, G, is averaged over the electrons' energies at 300 K, with the atoms at rest, and is summed over 82 inequivalent k-points in r²SCAN, on a fixed mesh of 20×8. With G₁ and G₂ the perfect crystals' ballistic conductances, the specific resistance is 1/G − (1/G₁ + 1/G₂)/2, a formula that takes the arriving electrons' directions to be randomised. 1 fΩ m² is 10⁻¹⁵ Ω m².", "adhesion": "The work of adhesion parts two materials. A bare lead is left with a perfect, pure face, for which any atoms come from or go to its bulk, and a film stays on its other side. The stack has the same layers from both ends, so only its upper side was parted. Each half keeps the stack's plane lattice, and was shaken and relaxed by r²SCAN, with no search for reconstructions. The energies are single points with 22 k-points and 0.15 eV of smearing, extrapolated to none, each with a search for lower electronic states, which tries other magnetic orders in r²SCAN only. PBEsol and RPBE use r²SCAN's structures, scaled evenly to their own mean volume of the two leads."}, "checks_and_errors": {"resistance": "This method missed its lab check. On sharp joins of 27 pairs of elemental metals, the main method differed from the resistances measured in cold, mostly sputtered multilayers by a factor of 1.8 on average, with 16 too high, and several off by over threefold. A magnet counted by a quarter of the sum of its two spins' resistances. Without the 4 pairs that mix most in those samples the mean factor was 1.6. Where two pairs' measurements differ by over 75%, it ordered them rightly 83% of the time. Through a layer of h-BN it was many orders of magnitude under the one measurement, whose transferred sheet may not have been in clean contact. We found no usable measurement for a conducting liner, a residue or a compound's join. As a second code, SIESTA with TBtrans repeated 88 of our smaller junctions in PBEsol, on the same structures and by the same formula. Of those, 53 had a liner or residue, and 81 were drawn at random. It gave no result on 2 more. It hadn't finished 2 more. Our DFT code's whole resistance differed from SIESTA's by a median 1.9%, and by at most 17%.", "adhesion": "Works of adhesion missed our lab check, on 12 similar pairs, nearly all with Cu. Clean cells at 0 K differed from the measurements, most of which were made hot, by 99% of their size on average (10 too high).", "our_tests_of_these_stacks": "In 12 stacks, longer leads with refined k-points moved the resistance by under 4%, but by 9% through graphene. In eight, denser k-points moved the work by under 1%. Relaxing 4 Å more of each lead moved the work by up to 3%, and the resistance by up to 4% in six joins and by 5, 9 and 21% through three crystalline films. In 11 such stacks drawn at random, a search of twice the effort from another seed found a form over 0.01 J/m² lower once, by 0.08 J/m². The match matters more: Mo(001) | TiN(001) | Mo(001) had about three times the resistance and twice the adhesion with Mo[100] along TiN[110], atom for atom, as with their cube axes aligned, at 8:9 cells. ", "limits": "The film has no vacancies or grain boundaries, and its atoms are at rest, so it lacks a real film's own resistivity, and its resistance needn't rise with its thickness. A real liner is often amorphous, off its formula or oxidised. A small repeat has no widely spaced misfit dislocations, and fixes the crystals' orientation and strain."}, "layers_in_r²SCAN": {"lower Mo3Si": {"crystal": "A15", "surface_cells": 3, "principal_strains_in_the_plane_percent": [2.0, 0.7], "strain_along_the_normal_percent": -0.8}, "TiN": {"crystal": "rock salt", "surface_cells": 10, "principal_strains_in_the_plane_percent": [-1.4, -3.9], "height_from_its_lowest_atom_to_its_highest_A": 7.59, "mean_and_largest_distance_of_an_atom_from_its_crystal's_site_A": [0.06, 0.15], "least_angle_between_its_closest_rows_of_metal_or_Si_atoms_and_those_of_the_crystal_below_deg": 0}, "upper Mo3Si": {"crystal": "A15", "surface_cells": 3, "principal_strains_in_the_plane_percent": [2.0, 0.7], "strain_along_the_normal_percent": -0.8, "least_angle_between_its_closest_rows_of_metal_or_Si_atoms_and_those_of_the_crystal_below_deg": 0}, "atoms_added_to_the_lower_and_the_upper_lead's_perfect_face": [8, 8]}, "resistance": {"by_method": {"r²SCAN": {"specific_resistance_fOhm_m2": 3.37, "conductance_per_fOhm_m2": 0.2173, "perfect_crystal's_ballistic_conductance_per_fOhm_m2": 0.813, "percent_of_channels_reflected": 73.3, "change_in_the_resistance_on_every_other_k_point_percent": -0.5}, "PBEsol": {"specific_resistance_fOhm_m2": 3.2, "conductance_per_fOhm_m2": 0.2245, "perfect_crystal's_ballistic_conductance_per_fOhm_m2": 0.798, "percent_of_channels_reflected": 71.9, "change_in_the_resistance_on_every_other_k_point_percent": 0.0}, "LAK": {"specific_resistance_fOhm_m2": 3.51, "conductance_per_fOhm_m2": 0.212, "perfect_crystal's_ballistic_conductance_per_fOhm_m2": 0.827, "percent_of_channels_reflected": 74.4, "change_in_the_resistance_on_every_other_k_point_percent": -1.6}}, "range_across_methods_as_percent_of_their_mean": 9.1, "what_it_adds_to_a_via_of_10_by_10_nm_in_r²SCAN_ohm": 33.7}, "adhesion": {"TiN | upper Mo3Si": {"work_of_adhesion_J_m2": {"r²SCAN": 4.12, "PBEsol": 4.95, "RPBE": 3.4}, "work_functions_of_the_parted_faces_in_r²SCAN_eV": {"lower half": 7.2, "upper half": 4.04}}}, "with_copper_for_comparison": {"Cu(111) | 7 atomic planes of N-terminated TiN(111) | Cu(111)": {"specific_resistance_fOhm_m2": {"r²SCAN": 2.62, "PBEsol": 2.2, "LAK": 2.89}, "work_of_adhesion_J_m2": {"r²SCAN": 1.85, "PBEsol": 2.19, "RPBE": 0.94}}}, "bonds_and_charges_in_r²SCAN": {"lower Mo3Si | TiN": {"spacing_of_the_two_first_layers_A": 1.34, "their_ranges_of_heights_A": [0.39, 0.19], "pairs_of_the_two_materials": {"Si-N": {"shortest_A": 1.75, "within_2.18_A": {"per_nm2": 1.4, "mean_A": 1.75}}, "Si-Ti": {"shortest_A": 2.93, "within_3.07_A": {"per_nm2": 1.4, "mean_A": 2.93}}, "Mo-N": {"shortest_A": 2.04, "within_2.59_A": {"per_nm2": 28.6, "mean_A": 2.13}}, "Mo-Ti": {"shortest_A": 2.88, "within_3.48_A": {"per_nm2": 28.6, "mean_A": 3.02}}}, "atoms_at_the_interface": {"lower Mo3Si": {"Mo": {"atoms": 7, "mean_bader_charge_e": 0.82}, "Si": {"atoms": 1, "mean_bader_charge_e": 0.58}}, "TiN": {"N": {"atoms": 10, "mean_bader_charge_e": -1.63}}}}, "TiN | upper Mo3Si": {"spacing_of_the_two_first_layers_A": 1.34, "their_ranges_of_heights_A": [0.19, 0.39], "pairs_of_the_two_materials": {"N-Si": {"shortest_A": 1.75, "within_2.18_A": {"per_nm2": 1.4, "mean_A": 1.75}}, "N-Mo": {"shortest_A": 2.04, "within_2.59_A": {"per_nm2": 28.6, "mean_A": 2.13}}, "Ti-Si": {"shortest_A": 2.93, "within_3.07_A": {"per_nm2": 1.4, "mean_A": 2.93}}, "Ti-Mo": {"shortest_A": 2.87, "within_3.48_A": {"per_nm2": 28.6, "mean_A": 3.02}}}, "atoms_at_the_interface": {"TiN": {"N": {"atoms": 10, "mean_bader_charge_e": -1.63}}, "upper Mo3Si": {"Mo": {"atoms": 7, "mean_bader_charge_e": 0.83}, "Si": {"atoms": 1, "mean_bader_charge_e": 0.58}}}}, "the leads' deeper relaxed planes": {"lower Mo3Si": {"Si": {"atoms": 6, "mean_bader_charge_e": -0.6}, "Mo": {"atoms": 18, "mean_bader_charge_e": 0.2}}, "upper Mo3Si": {"Si": {"atoms": 6, "mean_bader_charge_e": -0.6}, "Mo": {"atoms": 18, "mean_bader_charge_e": 0.2}}}, "net_bader_charge_e_per_nm2": {"lower Mo3Si": 9.0, "TiN": -18.1, "upper Mo3Si": 9.0}}, "notes": ["The given form has 8 atoms added to each lead's perfect face. That takes diffusion, so a real interface needn't reach it. ", "The lower Mo3Si is Mo-terminated as cut and when bare, but here its first layer is 7 Mo + 1 Si.", "The upper Mo3Si is Mo-terminated as cut and when bare, but here its first layer is 7 Mo + 1 Si.", "The first layer of a lead with added atoms, whose spacing is given, ends at the widest gap in height that begins within 1 Å of its outermost atom."], "structure": {"about": "The relaxed slab. Its first 24 atoms and its next 24 are perfect crystal, which the lower and the upper lead continue.", "cell_A": [[4.9837, 0.0, 0.0], [0.0, 14.7555, 0.0], [0.0, 0.0, 44.0]], "atoms_A": [["Mo", 1.068, 2.925, 10.134], ["Mo", 1.068, 7.844, 10.134], ["Mo", 1.068, 12.762, 10.134], ["Mo", 3.561, 2.925, 10.134], ["Mo", 3.561, 7.844, 10.134], ["Mo", 3.561, 12.762, 10.134], ["Si", 2.314, 5.385, 10.134], ["Si", 2.314, 10.303, 10.134], ["Si", 2.314, 0.466, 10.134], ["Mo", 4.806, 5.385, 8.922], ["Mo", 4.806, 10.303, 8.922], ["Mo", 4.806, 0.466, 8.922], ["Mo", 2.314, 4.156, 7.711], ["Mo", 2.314, 9.075, 7.711], ["Mo", 2.314, 13.993, 7.711], ["Mo", 2.314, 6.613, 7.711], ["Mo", 2.314, 11.531, 7.711], ["Mo", 2.314, 1.694, 7.711], ["Si", 4.806, 2.925, 7.711], ["Si", 4.806, 7.844, 7.711], ["Si", 4.806, 12.762, 7.711], ["Mo", 4.806, 5.385, 6.5], ["Mo", 4.806, 10.303, 6.5], ["Mo", 4.806, 0.466, 6.5], ["Si", 3.266, 5.282, 34.704], ["Si", 3.266, 10.201, 34.704], ["Si", 3.266, 0.364, 34.704], ["Mo", 4.512, 2.823, 34.704], ["Mo", 4.512, 7.741, 34.704], ["Mo", 4.512, 12.66, 34.704], ["Mo", 2.019, 2.823, 34.704], ["Mo", 2.019, 7.741, 34.704], ["Mo", 2.019, 12.66, 34.704], ["Mo", 0.774, 5.282, 35.916], ["Mo", 0.774, 10.201, 35.916], ["Mo", 0.774, 0.364, 35.916], ["Si", 0.774, 2.823, 37.127], ["Si", 0.774, 7.741, 37.127], ["Si", 0.774, 12.66, 37.127], ["Mo", 3.266, 6.51, 37.127], ["Mo", 3.266, 11.429, 37.127], ["Mo", 3.266, 1.592, 37.127], ["Mo", 3.266, 4.054, 37.127], ["Mo", 3.266, 8.972, 37.127], ["Mo", 3.266, 13.891, 37.127], ["Mo", 0.774, 5.282, 38.338], ["Mo", 0.774, 10.201, 38.338], ["Mo", 0.774, 0.364, 38.338], ["N", 3.964, 5.661, 18.746], ["N", 1.567, 4.094, 18.623], ["N", 3.994, 2.677, 18.724], ["N", 1.538, 1.035, 18.78], ["N", 4.033, 14.406, 18.697], ["N", 1.526, 12.899, 18.766], ["N", 3.987, 11.459, 18.816], ["N", 1.513, 10.027, 18.794], ["N", 3.967, 8.579, 18.792], ["N", 1.551, 7.096, 18.658], ["Ti", 3.173, 7.077, 19.957], ["Ti", 0.703, 5.534, 19.818], ["Ti", 3.227, 4.149, 19.875], ["Ti", 0.751, 2.617, 19.886], ["Ti", 3.247, 1.109, 19.874], ["Ti", 0.702, 14.459, 19.946], ["Ti", 3.191, 12.953, 19.954], ["Ti", 0.69, 11.436, 19.992], ["Ti", 3.223, 10.005, 19.937], ["Ti", 0.69, 8.578, 19.948], ["N", 2.346, 5.584, 21.129], ["N", 4.878, 4.11, 21.116], ["N", 2.396, 2.625, 21.116], ["N", 4.877, 1.146, 21.158], ["N", 2.363, 14.423, 21.194], ["N", 4.846, 12.95, 21.193], ["N", 2.361, 11.482, 21.232], ["N", 4.867, 10.007, 21.22], ["N", 2.359, 8.553, 21.208], ["N", 4.856, 7.055, 21.133], ["Ti", 1.534, 7.038, 22.386], ["Ti", 4.025, 5.591, 22.368], ["Ti", 1.551, 4.111, 22.363], ["Ti", 4.05, 2.622, 22.379], ["Ti", 1.557, 1.163, 22.398], ["Ti", 4.022, 14.421, 22.441], ["Ti", 1.529, 12.962, 22.46], ["Ti", 4.028, 11.474, 22.476], ["Ti", 1.554, 9.994, 22.471], ["Ti", 4.045, 8.547, 22.453], ["N", 0.712, 5.577, 23.619], ["N", 3.217, 4.102, 23.607], ["N", 0.733, 2.634, 23.646], ["N", 3.216, 1.162, 23.645], ["N", 0.702, 14.438, 23.681], ["N", 3.183, 12.96, 23.723], ["N", 0.701, 11.475, 23.722], ["N", 3.232, 10.0, 23.71], ["N", 0.723, 8.53, 23.706], ["N", 3.22, 7.031, 23.631], ["Ti", 4.889, 7.006, 24.89], ["Ti", 2.356, 5.579, 24.902], ["Ti", 4.889, 4.149, 24.847], ["Ti", 2.388, 2.632, 24.885], ["Ti", 4.877, 1.125, 24.893], ["Ti", 2.332, 14.476, 24.965], ["Ti", 4.828, 12.967, 24.953], ["Ti", 2.352, 11.436, 24.964], ["Ti", 4.875, 10.051, 25.02], ["Ti", 2.406, 8.507, 24.882], ["N", 4.066, 5.558, 26.045], ["N", 1.592, 4.126, 26.023], ["N", 4.054, 2.685, 26.073], ["N", 1.546, 1.179, 26.143], ["N", 4.041, 14.549, 26.059], ["N", 1.585, 12.908, 26.115], ["N", 4.012, 11.49, 26.216], ["N", 1.615, 9.924, 26.093], ["N", 4.028, 8.489, 26.181], ["N", 1.612, 7.006, 26.047], ["Mo", 0.789, 5.433, 28.486], ["Mo", 0.765, 8.347, 27.324], ["Mo", 0.839, 0.299, 28.543], ["Si", 3.249, 5.371, 29.725], ["Si", 3.28, 10.186, 30.06], ["Si", 3.283, 0.285, 29.782], ["Mo", 4.476, 2.82, 29.797], ["Mo", 4.46, 7.833, 29.85], ["Mo", 4.512, 12.575, 29.936], ["Mo", 2.014, 2.834, 29.838], ["Mo", 1.981, 7.844, 29.879], ["Mo", 2.036, 12.535, 29.917], ["Mo", 0.763, 5.308, 30.904], ["Mo", 0.766, 10.192, 31.13], ["Mo", 0.784, 0.349, 30.967], ["Si", 0.764, 2.834, 32.237], ["Si", 0.755, 7.711, 32.263], ["Si", 0.782, 12.671, 32.311], ["Mo", 3.251, 6.499, 32.241], ["Mo", 3.272, 11.442, 32.35], ["Mo", 3.263, 1.589, 32.233], ["Mo", 3.254, 4.061, 32.221], ["Mo", 3.257, 8.957, 32.344], ["Mo", 3.271, 13.899, 32.261], ["Mo", 0.765, 5.278, 33.429], ["Mo", 0.774, 10.19, 33.501], ["Mo", 0.775, 0.377, 33.443], ["Mo", 3.257, 4.16, 27.401], ["Mo", 3.417, 13.187, 27.448], ["Si", 0.854, 12.72, 27.695], ["Mo", 3.264, 1.284, 27.434], ["Mo", 3.281, 6.933, 27.435], ["Mo", 0.727, 2.762, 27.308], ["Mo", 3.256, 9.978, 27.51], ["Si", 0.789, 10.364, 28.746], ["Mo", 4.79, 10.152, 16.353], ["Mo", 4.814, 7.237, 17.515], ["Mo", 4.74, 0.53, 16.296], ["Si", 2.33, 10.214, 15.114], ["Si", 2.3, 5.399, 14.779], ["Si", 2.296, 0.544, 15.056], ["Mo", 1.104, 12.765, 15.042], ["Mo", 1.12, 7.753, 14.989], ["Mo", 1.067, 3.011, 14.903], ["Mo", 3.565, 12.751, 15.001], ["Mo", 3.599, 7.741, 14.96], ["Mo", 3.544, 3.05, 14.921], ["Mo", 4.817, 10.277, 13.934], ["Mo", 4.814, 5.393, 13.708], ["Mo", 4.796, 0.48, 13.872], ["Si", 4.816, 12.751, 12.601], ["Si", 4.825, 7.874, 12.575], ["Si", 4.798, 2.914, 12.527], ["Mo", 2.329, 9.086, 12.597], ["Mo", 2.308, 4.143, 12.489], ["Mo", 2.317, 13.996, 12.606], ["Mo", 2.326, 11.524, 12.617], ["Mo", 2.322, 6.628, 12.494], ["Mo", 2.309, 1.686, 12.577], ["Mo", 4.814, 10.307, 11.409], ["Mo", 4.805, 5.395, 11.337], ["Mo", 4.804, 0.453, 11.395], ["Mo", 2.322, 11.424, 17.438], ["Mo", 2.163, 2.398, 17.391], ["Si", 4.725, 2.865, 17.144], ["Mo", 2.315, 14.301, 17.405], ["Mo", 2.298, 8.651, 17.404], ["Mo", 4.852, 12.823, 17.531], ["Mo", 2.323, 5.605, 17.329], ["Si", 4.788, 5.22, 16.093]]}, "run_times": ["r²SCAN relaxation of a bulk crystal, in our DFT code, 2 runs (8 atoms): 9 s each on 16 vCPUs (AMD EPYC, Intel Xeon).", "r²SCAN relaxation of a bulk crystal, in our DFT code (2 atoms): 5 s on 8 vCPUs (AMD EPYC).", "r²SCAN relaxation of the bulk crystals on their common plane lattice, in our DFT code (8 atoms): 158 s on 16 vCPUs (Intel Xeon).", "search for the stack's forms with the learned potentials PET-MAD-XS and PET-MAD, 6 runs (180 to 188 atoms): 930 to 1,903 s each on 16 vCPUs (AMD EPYC, Intel Xeon).", "r²SCAN relaxation of the stack, in our DFT code, 18 runs (176 to 188 atoms): 34 to 76 s each on one H100.", "r²SCAN single point of a strained bulk crystal, in our DFT code, 2 runs (8 atoms): 59 to 60 s each on 16 vCPUs (AMD EPYC).", "search at one count of a lead's atoms with the learned potentials PET-MAD-XS and PET-MAD (188 atoms): 789 s on 16 vCPUs (Intel Xeon).", "r²SCAN single point, in our DFT code, 4 runs (129 to 188 atoms): 83 to 125 s each on one H100.", "r²SCAN relaxation of one of the parted halves, in our DFT code, 2 runs (51 to 129 atoms): 13 to 36 s each on one H100.", "PBEsol relaxation of a bulk crystal, in our DFT code, 2 runs (8 atoms): 13 to 18 s each on 16 vCPUs (AMD EPYC, Intel Xeon).", "PBEsol single point, in our DFT code, 3 runs (129 to 188 atoms): 39 to 58 s each on one H100.", "RPBE relaxation of a bulk crystal, in our DFT code, 2 runs (8 atoms): 10 to 28 s each on 16 vCPUs (AMD EPYC, Intel Xeon).", "RPBE single point, in our DFT code, 3 runs (129 to 188 atoms): 44 to 56 s each on one H100.", "r²SCAN single point, in our DFT code (51 atoms): 1,540 s on 16 vCPUs (Intel Xeon).", "PBEsol single point, in our DFT code (51 atoms): 366 s on 16 vCPUs (Intel Xeon).", "RPBE single point, in our DFT code (51 atoms): 342 s on 16 vCPUs (Intel Xeon).", "PBEsol single point of a strained bulk crystal, in our DFT code, 2 runs (8 atoms): 53 to 74 s each on 16 vCPUs (AMD EPYC 9755, Intel Xeon).", "RPBE single point of a strained bulk crystal, in our DFT code, 2 runs (8 atoms): 76 to 116 s each on 16 vCPUs (AMD EPYC 9755, Intel Xeon).", "r²SCAN transmission in our DFT code, 2 runs (318 to 326 atoms): 178 to 199 s each on one H100.", "PBEsol transmission in our DFT code, 2 runs (318 to 326 atoms): 168 to 176 s each on one H100.", "LAK transmission in our DFT code, 2 runs (318 to 326 atoms): 213 to 218 s each on one H100."]}